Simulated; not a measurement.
{"formula": "NaLiSnF6", "space_group": "P-31c", "property": "orbital make-up of the electronic states", "method": {"name": "r²SCAN, with Löwdin's projections of the states", "program": "our DFT code", "known_error": "In our tests on 61 crystals, our DFT code and VASP agreed within 0.05 eV on a centre and 1 point on a share nine times in ten, but another choice of orbitals often changes a share by 10 to 60% of itself, and typically moves a centre by 0.1 eV, or by 0.3 for an early metal's d and 0.7 for a metal's p."}, "notes": ["Our DFT code projects the states on free atoms' orbitals, made orthogonal by Löwdin's method, and our own script averages over energy, so counts and shares are approximate.", "A shell's centre is the mean energy of the middle 80% of its filled states, over all its element's atoms, and its marks are the means around their 10% and 90% points. Its count includes its share of the bonds, so a formally empty shell has one too.", "What a shell has below the lowest energy that is counted, as in the 2s bands of N, O and F, is left out, so its count can be short.", "Energies are from the valence-band top, and states are counted down to −12 eV, or −17 for Sn 5s. A shell may have gaps between its marks, so its centre is a mean and needn't be a level. Weight in a distant band can pull a mark far out, and the centre too.", "The shares of the highest filled and the lowest empty state are means over any states that are degenerate with them. Those within 0.3 eV can differ, since a flatter band nearby can outweigh that state.", "These states are calculated without spin–orbit coupling, which would split Sn 5p.", "The remaining notes are on the crystal's structure and ground state.", "The gap of a halide in r²SCAN is typically 25 to 35% too narrow, by our tests."], "caution": "Some of these results are doubtful; see the notes after them.", "values": {"filled_shells": {"Sn 5s": {"electrons_per_atom": 0.5, "centre_eV": -4.79, "lower_mark_eV": -4.8, "upper_mark_eV": -4.8}, "Sn 5p": {"electrons_per_atom": 0.7, "centre_eV": -2.56, "lower_mark_eV": -2.8, "upper_mark_eV": -1.7}, "F 2p": {"electrons_per_atom": 5.7, "centre_eV": -1.01, "lower_mark_eV": -2.8, "upper_mark_eV": -0.1}}, "shares_within_0.3_eV_of_the_valence_band_top_percent": {"F 2p": 99}, "shares_within_0.3_eV_of_the_conduction_band_bottom_percent": {"Sn 5s": 34, "F 2p": 19, "the rest": 47}, "shares_of_the_highest_filled_state_percent": {"F 2p": 100}, "shares_of_the_lowest_empty_state_percent": {"Sn 5s": 31, "F 2p": 17, "the rest": 52}}, "structure": {"cell": {"a": 5.239, "c": 9.75}, "sites": [["Na", "2b", 0, 0, 0], ["Li", "2c", "1/3", "2/3", 0.25], ["Sn", "2d", "2/3", "1/3", 0.25], ["F", "12i", 0.0078, 0.362, 0.6392]], "relaxed_in": "r²SCAN", "starting_structure": "a calculated one from the Alexandria database"}, "ground_state": {"method": "r²SCAN", "program": "our DFT code", "energy_above_hull_meV_per_atom": 17, "magnetic_order": "none"}, "notes_on_the_results": {"notes": ["The rest of the states lies in shells that aren't named, such as most elements' outer s, or in no orbital, as between the atoms. At the conduction-band bottom it is so large that the named shells are a poor description. Most metals' empty p shells aren't projected on, so their neighbours' counts and shares take in part of that weight."]}, "run_times": {"this_property": ["Our DFT code, r²SCAN single point with density of states (18 atoms, 108 k-points, 864-point k-mesh for the density of states): 22 s on 16 vCPUs (AMD EPYC)."]}}